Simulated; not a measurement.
{"formula": "SrCaIrO6", "space_group": "P-31c", "property": "electric field gradients and quadrupole couplings", "method": {"name": "r²SCAN", "program": "dft", "known_error": "These runs use the DFT code's usual PAW data, as the ground state did."}, "notes": ["The gradients are for atoms at rest. Vzz is the tensor's principal value of largest size. A coupling is the size of eQVzz/h, for the isotope's tabulated quadrupole moment Q (Stone, IAEA, INDC(NDS)-0833, 2021).", "Spin–orbit coupling is left out, which can move the gradients at and beside Ir. In our tests it moved some heavy elements' by next to nothing, and Bi's in Bi₂Se₃ by over half.", "The gradients are those of the magnetic state, whose order, uneven filling of the orbitals or slight distortion can give a site a gradient or an asymmetry that the structure's symmetry forbids. Where it makes a site's atoms differ, the largest is given. An NQR line leaves out the hyperfine field of that order, which would split it.", "The gradient at Ir depends on how its open d shell is filled, which spin–orbit coupling, left out here, can change. In our tests on four salts of Fe with nearly degenerate d orbitals, the splittings were mostly 1.6 to 3 times too large.", "The remaining notes are on the crystal's structure and ground state.", "Without a U, r²SCAN can turn an insulating oxide or halide with moments into a metal.", "The magnetic orders were compared without spin–orbit coupling, which is strong on Ir, and can change which is lowest.", "r²SCAN can give a metal moments that are too large, or that the real one lacks, and can choose the wrong order."], "caution": "Some of these results are doubtful; see the notes after them.", "structure": {"cell": {"a": 5.594, "c": 9.994}, "sites": [["Sr", "2b", 0, 0, 0], ["Ca", "2c", "1/3", "2/3", 0.25], ["Ir", "2d", "2/3", "1/3", 0.25], ["O", "12i", 0.0579, 0.3944, 0.6434]], "relaxed_in": "r²SCAN", "starting_structure": "a calculated one from the Alexandria database"}, "values": {"sites": {"Sr": {"Vzz_1e21_V_per_m2": -0.23, "asymmetry": 0.0, "isotope": "87Sr", "quadrupole_coupling_size_MHz": 1.73, "highest_NQR_line_MHz": 0.288}, "Ca": {"Vzz_1e21_V_per_m2": 1.68, "asymmetry": 0.0, "isotope": "43Ca", "quadrupole_coupling_size_MHz": 1.66, "highest_NQR_line_MHz": 0.355}, "Ir": {"Vzz_1e21_V_per_m2": 6.52, "asymmetry": 0.0, "Vzz_axis": "along c", "isotope": "191Ir", "quadrupole_coupling_size_MHz": 129, "highest_NQR_line_MHz": 64.3}, "O": {"Vzz_1e21_V_per_m2": 4.79, "asymmetry": 0.53, "isotope": "17O", "quadrupole_coupling_size_MHz": 2.97, "highest_NQR_line_MHz": 0.848}}}, "ground_state": {"method": "r²SCAN", "program": "dft", "energy_above_hull_meV_per_atom": 164, "magnetic_order": "ferromagnetic"}, "notes_on_the_results": {"notes": ["By Löwdin's projections in the DFT code, Ir's d orbitals hold 6.33 electrons, and dxy + dx²−y² − (dxz + dyz)/2 − dz² is +0.04, with z along the axis of Vzz. These counts move charge from anions to cations, so they compare only between sites with like neighbours, and to about 0.03 electron. A positive imbalance makes Vzz more positive, but uneven p orbitals, which aren't counted, often outweigh it.", "The gradient at Ir is less sure than the known error says.", "At Sr, Ca and O, a coarser mesh of k-points may change the gradient by up to a quarter, or by 0.04 × 10²¹ V/m² where it is small.", "The remaining notes are on the crystal's structure and ground state.", "The Ir ions lie on a symmetry axis and, by a rough count from the net moment, may have their d level partly filled. Uniform strains that split it led to no clearly lower state, but no run started from a Jahn–Teller distortion that alternates from ion to ion. So r²SCAN could have missed a gap that needs such a distortion, or an order of the orbitals or charges."]}, "run_times": {"this_property": ["r²SCAN single point with electric field gradients (18 atoms, 1,008 k-points, spin-polarised): 33 s on 16 vCPUs (Intel Xeon).", "r²SCAN single point with electric field gradients on a coarser k-mesh as a check (18 atoms, 405 k-points, spin-polarised): 88 s on 4 vCPUs (Intel Xeon).", "r²SCAN single point (18 atoms, 384 k-points, spin-polarised): 43 s on 16 vCPUs (AMD EPYC).", "Together these used 26 vCPU-minutes."]}}